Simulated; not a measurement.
{"formula": "NaTiO(AsO4)", "space_group": "P2_1/c", "property": "band gap under pressure", "method": {"name": "r²SCAN, from cells of slightly less and more volume with the shape and atoms relaxed, at 0 K", "program": "dft", "known_error": "In our tests of r²SCAN on nine mostly stiff crystals without moments, the gap's dE/d ln V was on average 1.0 eV from the measured one and its dE/dP 7 meV per GPa, though a soft crystal's error per GPa can be many times that."}, "notes": ["The remaining notes are on the crystal's structure and ground state.", "In a wide-gap oxide of Ti, V, Nb, Ta, Mo or W, the gap in r²SCAN is typically 0 to 15% below the measured edge of absorption, by our tests."], "caution": "Some of these results are doubtful; see the notes after them.", "structure": {"cell": {"a": 6.716, "b": 8.779, "c": 7.192, "beta": 114.54}, "sites": [["Na", "4e", 0.2474, 0.075, 0.2367], ["Ti", "4e", 0.2523, 0.7434, 0.9829], ["As", "4e", 0.2495, 0.0678, 0.7486], ["O", "4e", 0.0563, 0.1827, 0.5813], ["O", "4e", 0.1507, 0.5408, 0.3858], ["O", "4e", 0.2502, 0.6856, 0.7511], ["O", "4e", 0.3562, 0.5381, 0.1162], ["O", "4e", 0.4355, 0.1878, 0.913]], "relaxed_in": "r²SCAN", "starting_structure": "a calculated one from the Materials Project"}, "values": {"gap_slope_with_pressure_meV_per_GPa": -9.0, "gap_slope_with_log_volume_eV": 0.73, "least_direct_gap_slope_with_log_volume_eV": null, "hydrostatic_bulk_modulus_GPa": 81.7}, "ground_state": {"method": "r²SCAN", "program": "dft", "energy_above_hull_meV_per_atom": 0, "band_gap_eV": 3.56, "magnetic_order": "none"}, "notes_on_the_results": {"notes": ["With 2% less and more volume (steps of 0.02 in ln V), and the shape and atoms relaxed, the pressure changes by +1.73 and −1.54 GPa, which is a bulk modulus of 81.7 GPa. Each 1% of volume changes a by 0.55%, b by 0.16% and c by 0.43%, and the angles too.", "The r²SCAN gap changes by −16 meV when squeezed and by +13 meV when stretched, so dE/d ln V is 0.73 eV and dE/dP is −9.0 meV per GPa.", "The least direct gap changes by −57 meV when squeezed and by +22 meV when stretched. Those make no single slope. The squeezed side alone gives a dE/d ln V of 2.85 eV and the stretched side 1.12, and neither counts as a result.", "A slope of under 1 eV in the volume is within the method's error, so even its sign is unsure."]}, "run_times": {"this_property": ["r²SCAN relaxation in a fixed cell, 7 runs (32 atoms, 120 k-points): from 28 s (3 steps) to 54 s (6 steps) on 16 vCPUs (AMD EPYC), summing to 4.7 min.", "r²SCAN single point with band energies, 3 runs (32 atoms, 24 k-points, bands at 36 k-points): 10 to 13 s each on 16 vCPUs (AMD EPYC), summing to 33 s.", "Together these used 83 vCPU-minutes."]}}